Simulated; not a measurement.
{"formula": "ZnInGaO4", "space_group": "R3m", "property": "point defect", "of": {"defect": "interstitial H"}, "method": {"name": "r²SCAN supercell at one k-point, searched from several starting structures in PBEsol, corrected for its size, and set against HSE06's band edges, with the energies of the states that are stable or nearly so from a larger supercell of 175 atoms", "program": "VASP 6.6.1, with our DFT code for the band edges and the permittivity, and pydefect 0.10.1 for the correction", "known_error": "Hydrogen's levels were 0.07 eV from measured ones on average in eight semiconductors, though in wide gaps it came out deep where a shallow state is also seen; formation energies were 0.5 eV off for Schottky and Frenkel pairs, nearly all in halides, and a like calculation of neutral oxygen vacancies was 0.8 eV off; those tests had no larger supercell."}, "notes": ["Charges from +1 to −1 were calculated, in a supercell of 63 atoms whose images lie 9.9 Å apart. There, at one mean-value k-point, away from Γ, VASP relaxed 23 defect structures with PBEsol, and then, with r²SCAN, the best at each charge that the defect held. A relaxation stops, often at its first step in the second functional, once it is predicted to gain under 4 meV more in the first or 8 meV in the second, and that gain is counted. One that runs out of steps may have up to 50 meV left. The size correction (after Kumagai and Oba) uses a static permittivity of 9.4 to 13.0 by axis.", "Only its likeliest places were calculated, so a lower one may have been missed. Only the nearest neighbours are listed, so longer bonds may be left out. HSE06 often makes so wide a gap too narrow, by a few tenths of an eV or, in the widest, by over 2 eV, so levels may lie further from one edge or both than is given, and one just inside the true gap may be missed. The edges' error also passes into the formation energies of charged states, and of those with a shallow or localised carrier.", "The remaining notes are on the crystal's structure and ground state.", "The gap of an oxide of Zn, Cd, In or tetravalent Sn in r²SCAN is often half the real one."], "caution": "Some of these results are doubtful; see the notes after them.", "values": {"host_band_gap_eV": 3.01, "stable_charges": [1, 0], "transition_levels": [{"charges": "+1/0", "above_valence_band_eV": 2.98, "below_conduction_band_eV": 0.03, "kind": "shallow donor"}], "formation_energy_with_fermi_level_at_valence_band_top_eV": {"+1": -1.53, "0": 1.45}, "formation_energy_with_fermi_level_in_mid_gap_eV": -0.03, "growth_for_these_energies": {"favours_the_defect": "most", "chemical_potentials_from_elements_at_0_K_eV": {"H": -0.71}, "in_equilibrium_with": ["H₂ gas at 1000 K and 1 bar"]}}, "structure": {"cell": {"a": 3.311, "c": 25.764}, "sites": [["Zn", "3a", 0, 0, 0], ["In", "3a", 0, 0, 0.2157], ["Ga", "3a", 0, 0, 0.4316], ["O", "3a", 0, 0, 0.0977], ["O", "3a", 0, 0, 0.3553], ["O", "3a", 0, 0, 0.5074], ["O", "3a", 0, 0, 0.9235]], "relaxed_in": "r²SCAN", "starting_structure": "a calculated one from the Materials Project"}, "ground_state": {"method": "r²SCAN", "program": "our DFT code", "energy_above_hull_meV_per_atom": 22, "magnetic_order": "none"}, "notes_on_the_results": {"notes": ["Aligned by the mean electrostatic potential, HSE06's valence-band top lies 0.96 eV below r²SCAN's, and its conduction-band bottom 0.29 eV above r²SCAN's, whose gap is 1.76 eV with the supercell's settings. Unless it is said below, a deep level stays put while those edges move, so its depth changes by that edge's shift.", "With r²SCAN, VASP also relaxed the states that are stable or nearly so in a larger supercell, of 175 atoms whose images lie 12.8 Å apart, and corrected them likewise. That changed their energies by 0.00 eV at +1. The results include those changes, while the structures and any other state's energy are the first cell's. Counting from the valence-band top, the first cell alone gave (+1/0) shallow, about 0.029 eV from the conduction-band bottom by a hydrogen-like model.", "The level (+1/0) is shallow: no deeper state of its electron was found by a search that began in PBEsol, and a hydrogen-like model with a calculated band mass of 0.23 free-electron masses binds it by roughly 0.029 eV.", "At a charge of +1, it has 1 O at 0.98 Å.", "With the Fermi level at the valence-band top, the formation energy is 5.71 eV at a charge of −1. By these runs that charge is never stable, and in a larger cell the defect may not keep it.", "H₂ is taken as no richer than at 1000 K and 1 bar, and all else is at 0 K. Steam and hydrogen's other gaseous compounds are counted only as solids at 0 K, so in a crystal that hydrogen reduces easily the true formation energy is higher. With the Fermi level less than 1.53 eV above the valence-band top its energy is below zero, so it would form until it had pushed the Fermi level back."]}, "run_times": {"this_property": ["Our DFT code, r²SCAN single point (7 atoms, 121 k-points): 4 s on 4 vCPUs (AMD EPYC).", "Our DFT code, HSE06 single point with band energies (7 atoms, 121 k-points, bands at 3 k-points): 31 s on 16 vCPUs (AMD EPYC).", "Our DFT code, r²SCAN single point with band energies (7 atoms, 432 k-points, bands at 4 k-points): 5 s on 4 vCPUs (AMD EPYC).", "Our DFT code, r²SCAN DFPT Γ-point phonons, permittivity and Born charges with their ground state (7 atoms, 256 k-points, 256-point k-mesh for the density and further k-points of its own for the field's response): 15 s on 16 vCPUs (AMD EPYC).", "pydefect, finite-size charge corrections, 24 runs: 2 to 3 s each on 4 vCPUs (AMD EPYC), summing to 71 s.", "Its runs, timed or not, include those on the perfect crystal, and any on an element, but not those behind its hull of competing phases."]}}